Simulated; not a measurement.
{"formula": "MgAl2O4", "space_group": "P3m1", "property": "effective masses", "method": {"name": "r²SCAN without spin–orbit coupling or phonons, as the bare bands' conductivity masses, averaged over each edge's carriers at 300 K", "program": "The DFT code and BoltzTraP2 26.3.1", "known_error": "We have no test on bands as narrow as its holes', whose masses depend strongly on the functional, and whose real carriers often hop as small polarons, while in our tests the electrons' masses of 12 semiconductors were 8% off HSE06's."}, "notes": ["A carrier's mass is the harmonic mean over directions.", "The distance to the next band is the least at one k-point, among the states within 0.1 eV of the edge.", "Values are capped at 50 mₑ. A heavier mass is only rough, and the interpolation's noise can make it far too light.", "Coordinates of k are in the reciprocal axes of the conventional cell.", "The remaining notes are on the crystal's structure and ground state.", "The gap in r²SCAN is typically 20 to 30% too narrow, by our tests."], "structure": {"cell": {"a": 5.713, "c": 14.005}, "sites": [["Mg", "1a", 0, 0, 0], ["Mg", "1a", 0, 0, 0.2491], ["Mg", "1a", 0, 0, 0.6223], ["Mg", "1b", "1/3", "2/3", 0.3379], ["Mg", "1b", "1/3", "2/3", 0.58], ["Mg", "1c", "2/3", "1/3", 0.9178], ["Al", "1b", "1/3", "2/3", 0.9611], ["Al", "1c", "2/3", "1/3", 0.2931], ["Al", "1c", "2/3", "1/3", 0.6696], ["Al", "3d", 0.1689, 0.8311, 0.7933], ["Al", "3d", 0.5002, 0.4998, 0.1267], ["Al", "3d", 0.8361, 0.1639, 0.458], ["O", "1a", 0, 0, 0.3857], ["O", "1a", 0, 0, 0.8584], ["O", "1b", "1/3", "2/3", 0.1967], ["O", "1b", "1/3", "2/3", 0.7219], ["O", "1c", "2/3", "1/3", 0.0558], ["O", "1c", "2/3", "1/3", 0.5405], ["O", "3d", 0.1539, 0.8461, 0.5301], ["O", "3d", 0.1845, 0.8155, 0.0472], ["O", "3d", 0.481, 0.519, 0.8726], ["O", "3d", 0.5206, 0.4794, 0.3808], ["O", "3d", 0.815, 0.185, 0.2042], ["O", "3d", 0.8369, 0.1631, 0.7171]], "relaxed_in": "r²SCAN", "starting_structure": "a calculated one from the Materials Project"}, "values": {"electron_mass_mₑ": 0.42, "electron_masses_by_direction_mₑ": {"in the ab plane": 0.41, "along c": 0.46}, "electron_density_of_states_mass_mₑ": 0.42, "effective_density_of_conduction_states_at_300_K_per_cm3": 6.7e+18, "conduction_bottom_at": "Γ", "distance_to_the_next_conduction_band_eV": 1.07, "hole_mass_mₑ": 6.8, "hole_masses_by_direction_mₑ": {"in the ab plane": 4.5, "along c": "over 50"}, "hole_density_of_states_mass_mₑ": 15, "effective_density_of_valence_states_at_300_K_per_cm3": 1.4e+21, "valence_top_at": "near k = (0, 0.15, 0.02)", "distance_to_the_next_valence_band_eV": 0.0}, "ground_state": {"method": "r²SCAN", "program": "dft", "energy_above_hull_meV_per_atom": 9, "magnetic_order": "none"}, "notes_on_the_results": {"notes": ["The valence band comes within 0.02 eV of its top at Γ too.", "Holes, whose edge lies at a point near k = (0, 0.15, 0.02): 4.54 mₑ in the ab plane and 13000 along c, with a harmonic mean of 6.81. Their band comes within 0.02 eV of that edge at Γ, where the gap counts as direct. Their density-of-states mass, with all bands and valleys, is 14.8 mₑ. At the edge's own wavevector, the next band lies 0.16 eV lower. Among the states within 0.1 eV of the edge, that vertical distance falls to zero.", "The remaining notes are on the crystal's structure and ground state.", "The crystal lies 9 meV per atom above another structure of this formula, a measured one (COD 9005807) in space group Fd-3m."]}, "run_times": {"this_property": ["r²SCAN single point with band energies, 6 runs (42 atoms, 36 k-points): from 17 s (bands at 24 k-points) to 2.0 min (bands at 320 k-points) on 16 vCPUs (AMD EPYC), summing to 6.1 min.", "r²SCAN single point with band energies (42 atoms, 36 k-points, bands at 1 k-point): 21 s on 4 vCPUs (AMD EPYC).", "BoltzTraP2, band interpolation and Boltzmann transport (42 atoms, 8 bands, 395 irreducible k-points): 11 s on 4 vCPUs (AMD EPYC).", "Together these used 1.7 vCPU-hours."]}}